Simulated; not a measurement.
{"molecule": "NiO(OH)", "what": "How hydroxooxonickel ionises, takes up an electron and breaks into ions, in the gas", "formula": "HNiO2", "ligands": {"OH": "hydroxo"}, "about": "Each species is calculated as one molecule in vacuum, in its lowest form found. Molecules are chosen to fill series, and some have never been made.", "series": ["The ions of MO(OH), in the gas", "The ions of Ni(O)X, in the gas", "Ions by the loss of O from MO(OH), in the gas", "Ions by the loss of O from Ni(O)X, in the gas", "Ions by the loss of OH from MO(OH), in the gas", "Ions by the loss of X from Ni(O)X, in the gas"], "method": {"program": "PySCF 2.15.1, with density fitting. Our own code converges most of its orbitals, by direct minimisation, moves the atoms, and does some of its sums in a faster order.", "structures": "Relaxed in ωB97X-D3(BJ) and def2-TZVP (def2-SVP on C and H past 12 atoms), with core potentials beyond Kr, and with diffuse s and p functions for an anion. Differences of its forces gave the harmonic vibrations. Hirshfeld's charges and spins rest on spherical, spin-restricted Hartree–Fock atoms in their ground configurations, with fractional fillings.", "search": "A neutral's shapes, conformers and spins were searched with the learned potential OrbMol-v2, and then with DFT. Each ion was relaxed in its likely spins, first in def2-SVP, from the neutral's structure, from forms that the potential proposed and, with up to 8 atoms, from stretched and bent ones. It's the lowest form that any start reached, even if its bonds changed. Other isomers weren't searched for, and may lie lower.", "energies": "Differences of single points on those structures, with all electrons and scalar relativity (X2C), in x2c-TZVPPall with diffuse s, p and d functions (on H, x2c-TZVPall with a diffuse s). Each electronic state is the lowest found in ωB97X-D3(BJ), and the other methods start from it. Open shells are unrestricted, and so is a singlet where that was found to lower it. The main method is ωB97M-V, whose VV10 term is added after convergence, and B2GP-PLYP is a double hybrid. Each species has the spin that is lowest in ωB97M-V, unless all three other functionals put another lower. PBE0, and r²SCAN more so, tend to spread a hole or an extra electron too widely, which makes such ions too stable. An anion counts only if it holds its electron, in ωB97M-V and at its own structure, since the energy of one that doesn't depends on the basis.", "CCSD(T)": "On BHandHLYP's determinant of the same state, in x2c-QZVPPall with diffuse s to f functions (on H, x2c-TZVPPall with diffuse s and p). The empty orbitals are cut to the natural ones with fillings over about 10⁻⁴, and MP2 adds the rest. The valence is correlated, with the outer core of groups 1 to 12 and the filled d shell of groups 13 and 14. It isn't extrapolated to a complete basis.", "shared_terms": "Every method's value includes the same spin–orbit shift, from two-component X2C with Boettger's screening, in a split-valence basis, with 30% exact and 70% non-collinear Slater exchange, whose spin part is scaled where a transition metal's spin would otherwise change. In tests that scaling itself lowered a state by up to 0.14 eV (2% of an ionisation energy), and which states had it isn't recorded. The shift can also miss much of a degenerate level's lowering, which matters most in small radicals of heavy metals. Adiabatic values and thresholds are for 0 K, with the same unscaled zero-point energies. Vertical ones have none. An affinity is positive where the anion lies below the neutral.", "neutrals_whose_search_was_refined_in_PBE0-D3(BJ)_in_dft": ["OH"]}, "checks_against_measurements": ["On 24 measured vertical ionisation energies of transition metals' compounds (d⁰ and d¹⁰ halides and oxides, metallocenes and two carbonyls), ωB97M-V is off by a mean of 0.22 eV (2.3%), which passes the limit of 5% that was set beforehand, as do its trends. It had no case like this one, so this counts as unchecked.", "On 23 measured adiabatic ionisation energies of transition metals' compounds (small oxides, carbonyls, Cp compounds and three monofluorides), ωB97M-V is off by a mean of 0.22 eV (2.9%), which passes the limit of 5% that was set beforehand, as do its trends. It had no case like this one, so this counts as unchecked.", "On 36 measured adiabatic electron affinities of transition metals' compounds (mostly oxides and carbonyls, with only two halides), ωB97M-V is off by a mean of 0.20 eV (9.8%), which passes the limit of 12% that was set beforehand, as do its trends. It had no case like this one, so this counts as unchecked.", "On 14 measured vertical detachment energies (two thirds of them of metal halides' closed-shell anions), ωB97M-V is off by a mean of 0.13 eV (2.7%), but that is too few to judge. It gave no value for 1 more. Its mean signed error is -2.0%, and its largest is 0.22 eV. Its differences between related molecules are 17% off, and 5 of the 5 that are clearly not zero have the right sign. The other methods' mean errors are PBE0-D3(BJ) 11.1% on 14, r²SCAN-D4 15.0% on 14, B2GP-PLYP-D3(BJ) 5.4% on 14, CCSD(T) 1.2% on 14.", "On 16 measured thresholds of dissociative ionisation (of halomethanes, three hydrides and three carbonyls), ωB97M-V is off by a mean of 0.25 eV (2.1%), which passes the limit of 3% that was set beforehand, as do its trends. It had no case like this one, so this counts as unchecked.", "Vertical affinities and the other thresholds have no check of their own."], "check_of_the_search": "120 of these molecules, of up to 25 atoms, were drawn at random and calculated again from other starts, with twice the search. Of 63 main-group ones, 59 kept their ionisation energies and adiabatic affinity within 0.05 eV (about 0.5% of an ionisation energy), and in 1 a value changed by over 0.2 eV or only one search found the ion. Of 57 with a transition metal, 54 kept their ionisation energies and adiabatic affinity within 0.05 eV (about 0.5% of an ionisation energy), and in none a value changed by over 0.2 eV or only one search found the ion.", "check_in_a_second_code": "Psi4 1.11 repeated ωB97M-V's single points for 56 small molecules drawn at random, from its own first guess and with no search for the electronic state. Of 99 adiabatic ionisation energies and affinities, 88 agree within 0.02 eV (about 0.2% of an ionisation energy, or 1% of an affinity), and 9 differ by over 0.1 eV. In 8 of those Psi4's total energies are the higher, as they would be if it stopped in a higher state. The median difference is 0.3 meV. ", "doubts": ["Some of these results are doubtful; see the notes after them."], "ionisation": {"vertical_ionisation_energy": {"eV": {"ωB97M-V": 10.76, "PBE0-D3(BJ)": 10.64, "r²SCAN-D4": 10.46, "B2GP-PLYP-D3(BJ)": 10.27, "CCSD(T)": 10.66}, "agreement": "They agree on its sign, and span 0.49 eV (5% of ωB97M-V's).", "of_which_eV": {"spin–orbit": -0.01}}, "adiabatic_ionisation_energy": {"eV": {"ωB97M-V": 10.66, "PBE0-D3(BJ)": 10.56, "r²SCAN-D4": 10.36, "B2GP-PLYP-D3(BJ)": 10.24, "CCSD(T)": 10.8}, "agreement": "They agree on its sign, and span 0.56 eV (5% of ωB97M-V's).", "of_which_eV": {"zero-point": -0.04, "spin–orbit": 0.0}}, "the_ion's_relaxation_from_the_neutral's_structure_in_ωB97M-V_eV": -0.07, "the_orbital_that_is_emptied_in_ωB97M-V": {"percent_on": {"O 2p": 77, "Ni 3d": 22}, "rms_radius_Å": 1.2, "without_that_electron_it_is_a": "triplet"}}, "attachment": {"vertical_electron_affinity": {"eV": {"ωB97M-V": 2.73, "PBE0-D3(BJ)": 2.61, "r²SCAN-D4": 2.68, "B2GP-PLYP-D3(BJ)": 3.02, "CCSD(T)": 2.98}, "agreement": "They agree on its sign, and span 0.41 eV (15% of ωB97M-V's).", "of_which_eV": {"spin–orbit": 0.0}}, "adiabatic_electron_affinity": {"eV": {"ωB97M-V": 2.78, "PBE0-D3(BJ)": 2.66, "r²SCAN-D4": 2.72, "B2GP-PLYP-D3(BJ)": 3.07, "CCSD(T)": 3.02}, "agreement": "They agree on its sign, and span 0.41 eV (15% of ωB97M-V's).", "of_which_eV": {"zero-point": -0.01, "spin–orbit": 0.0}}, "anion's_vertical_detachment_energy": {"eV": {"ωB97M-V": 2.88, "PBE0-D3(BJ)": 2.75, "r²SCAN-D4": 2.79, "B2GP-PLYP-D3(BJ)": 3.19, "CCSD(T)": 3.11}, "agreement": "They agree on its sign, and span 0.44 eV (15% of ωB97M-V's).", "of_which_eV": {"spin–orbit": 0.0}}, "the_ion's_relaxation_from_the_neutral's_structure_in_ωB97M-V_eV": -0.07, "the_extra_electron's_orbital_in_the_relaxed_anion_in_ωB97M-V": {"percent_on": {"Ni 3d": 63, "Ni 4s": 27, "O 2p": 9}, "rms_radius_Å": 1.1, "without_that_electron_it_is_a": "quartet"}}, "breaking": {"a_threshold_is": "The least energy that an electron has to bring, for two parts at rest in their lowest forms. An ion can appear later than that, since no barrier or rate of breaking is calculated, and attachment happens only at the molecule's resonances, which aren't calculated either. A negative threshold means that the step gives out energy. To break a bond into neutrals or an ion pair, an electron usually has to excite the molecule first, which can take several eV more than the energy given. Only the breaks that are listed were calculated, and another, such as one within a ligand or the loss of H2 or HX, may need less.", "breaks": [{"parts": [{"species": "Ni(OH)", "name": "hydroxonickel", "spins": {"Ni(OH)": "doublet", "Ni(OH)⁺": "triplet", "Ni(OH)⁻": "triplet"}, "in_ωB97M-V_eV": {"adiabatic ionisation energy": 8.36, "adiabatic electron affinity": 0.98}}, {"species": "O", "name": "oxygen atom", "spins": {"O": "triplet", "O⁺": "quartet", "O⁻": "doublet"}, "in_ωB97M-V_eV": {"adiabatic ionisation energy": 13.79, "adiabatic electron affinity": 1.47}}], "thresholds": [{"bond dissociation energy at 0 K": "NiO(OH) → Ni(OH) + O", "eV": {"ωB97M-V": 3.69, "PBE0-D3(BJ)": 3.85, "r²SCAN-D4": 4.41, "B2GP-PLYP-D3(BJ)": 3.91, "CCSD(T)": 3.92}, "agreement": "They agree on its sign, and span 0.72 eV (20% of ωB97M-V's).", "of_which_eV": {"zero-point": -0.06, "spin–orbit": -0.01}}, {"dissociative ionisation": "e⁻ + NiO(OH) → Ni(OH)⁺ + O + 2 e⁻", "eV": {"ωB97M-V": 12.04, "PBE0-D3(BJ)": 12.15, "r²SCAN-D4": 12.71, "B2GP-PLYP-D3(BJ)": 11.97, "CCSD(T)": 12.28}, "agreement": "They agree on its sign, and span 0.74 eV (6% of ωB97M-V's).", "of_which_eV": {"zero-point": -0.06, "spin–orbit": -0.01}, "dissociation_energy_of_NiO(OH)⁺_into_these_in_ωB97M-V_eV": 1.39}, {"dissociative ionisation": "e⁻ + NiO(OH) → Ni(OH) + O⁺ + 2 e⁻", "eV": {"ωB97M-V": 17.48, "PBE0-D3(BJ)": 17.68, "r²SCAN-D4": 18.09, "B2GP-PLYP-D3(BJ)": 17.55, "CCSD(T)": 17.43}, "agreement": "They agree on its sign, and span 0.66 eV (4% of ωB97M-V's).", "of_which_eV": {"zero-point": -0.06, "spin–orbit": -0.01}, "dissociation_energy_of_NiO(OH)⁺_into_these_in_ωB97M-V_eV": 6.82}, {"dissociative attachment": "e⁻ + NiO(OH) → Ni(OH)⁻ + O", "eV": {"ωB97M-V": 2.71, "PBE0-D3(BJ)": 2.76, "r²SCAN-D4": 3.23, "B2GP-PLYP-D3(BJ)": 2.73, "CCSD(T)": 2.84}, "agreement": "They agree on its sign, and span 0.52 eV (19% of ωB97M-V's).", "of_which_eV": {"zero-point": -0.07, "spin–orbit": -0.01}, "dissociation_energy_of_NiO(OH)⁻_into_these_in_ωB97M-V_eV": 5.49}, {"dissociative attachment": "e⁻ + NiO(OH) → Ni(OH) + O⁻", "eV": {"ωB97M-V": 2.22, "PBE0-D3(BJ)": 2.48, "r²SCAN-D4": 2.92, "B2GP-PLYP-D3(BJ)": 2.53, "CCSD(T)": 2.53}, "agreement": "They agree on its sign, and span 0.70 eV (32% of ωB97M-V's).", "of_which_eV": {"zero-point": -0.06, "spin–orbit": -0.01}, "dissociation_energy_of_NiO(OH)⁻_into_these_in_ωB97M-V_eV": 5.0}, {"ion pair": "e⁻ + NiO(OH) → Ni(OH)⁺ + O⁻ + e⁻", "eV": {"ωB97M-V": 10.57, "PBE0-D3(BJ)": 10.79, "r²SCAN-D4": 11.23, "B2GP-PLYP-D3(BJ)": 10.59, "CCSD(T)": 10.88}, "agreement": "They agree on its sign, and span 0.66 eV (6% of ωB97M-V's).", "of_which_eV": {"zero-point": -0.06, "spin–orbit": -0.01}}]}, {"parts": [{"species": "NiO", "name": "nickel monoxide", "spins": {"NiO": "triplet", "NiO⁺": "quartet", "NiO⁻": "quartet"}, "in_ωB97M-V_eV": {"adiabatic ionisation energy": 9.08, "adiabatic electron affinity": 1.38}}, {"species": "OH", "name": "hydroxyl radical", "spins": {"OH": "doublet", "OH⁺": "triplet", "OH⁻": "singlet"}, "in_ωB97M-V_eV": {"adiabatic ionisation energy": 12.98, "adiabatic electron affinity": 1.7}}], "thresholds": [{"bond dissociation energy at 0 K": "NiO(OH) → NiO + OH", "eV": {"ωB97M-V": 3.49, "PBE0-D3(BJ)": 3.5, "r²SCAN-D4": 3.54, "B2GP-PLYP-D3(BJ)": 3.78, "CCSD(T)": 3.3}, "agreement": "They agree on its sign, and span 0.48 eV (14% of ωB97M-V's).", "of_which_eV": {"zero-point": -0.09, "spin–orbit": 0.0}}, {"dissociative ionisation": "e⁻ + NiO(OH) → NiO⁺ + OH + 2 e⁻", "eV": {"ωB97M-V": 12.57, "PBE0-D3(BJ)": 12.58, "r²SCAN-D4": 12.82, "B2GP-PLYP-D3(BJ)": 12.15, "CCSD(T)": 12.49}, "agreement": "They agree on its sign, and span 0.67 eV (5% of ωB97M-V's).", "of_which_eV": {"zero-point": -0.11, "spin–orbit": 0.0}, "dissociation_energy_of_NiO(OH)⁺_into_these_in_ωB97M-V_eV": 1.91}, {"dissociative ionisation": "e⁻ + NiO(OH) → NiO + OH⁺ + 2 e⁻", "eV": {"ωB97M-V": 16.46, "PBE0-D3(BJ)": 16.46, "r²SCAN-D4": 16.53, "B2GP-PLYP-D3(BJ)": 16.71, "CCSD(T)": 16.22}, "agreement": "They agree on its sign, and span 0.49 eV (3% of ωB97M-V's).", "of_which_eV": {"zero-point": -0.13, "spin–orbit": 0.0}, "dissociation_energy_of_NiO(OH)⁺_into_these_in_ωB97M-V_eV": 5.81}, {"dissociative attachment": "e⁻ + NiO(OH) → NiO⁻ + OH", "eV": {"ωB97M-V": 2.11, "PBE0-D3(BJ)": 2.04, "r²SCAN-D4": 2.06, "B2GP-PLYP-D3(BJ)": 1.81, "CCSD(T)": 1.88}, "agreement": "They agree on its sign, and span 0.30 eV (14% of ωB97M-V's).", "of_which_eV": {"zero-point": -0.1, "spin–orbit": 0.0}, "dissociation_energy_of_NiO(OH)⁻_into_these_in_ωB97M-V_eV": 4.9}, {"dissociative attachment": "e⁻ + NiO(OH) → NiO + OH⁻", "eV": {"ωB97M-V": 1.78, "PBE0-D3(BJ)": 1.92, "r²SCAN-D4": 1.92, "B2GP-PLYP-D3(BJ)": 2.04, "CCSD(T)": 1.52}, "agreement": "They agree on its sign, and span 0.52 eV (29% of ωB97M-V's).", "of_which_eV": {"zero-point": -0.09, "spin–orbit": 0.0}, "dissociation_energy_of_NiO(OH)⁻_into_these_in_ωB97M-V_eV": 4.57}, {"ion pair": "e⁻ + NiO(OH) → NiO⁺ + OH⁻ + e⁻", "eV": {"ωB97M-V": 10.86, "PBE0-D3(BJ)": 11.0, "r²SCAN-D4": 11.2, "B2GP-PLYP-D3(BJ)": 10.42, "CCSD(T)": 10.71}, "agreement": "They agree on its sign, and span 0.78 eV (7% of ωB97M-V's).", "of_which_eV": {"zero-point": -0.11, "spin–orbit": 0.0}}]}], "notes": ["In ωB97M-V the lowest dissociative ionisation here is e⁻ + NiO(OH) → Ni(OH)⁺ + O + 2 e⁻, at 12.04 eV. It's the lowest in the other methods too.", "In ωB97M-V the lowest dissociative attachment here is e⁻ + NiO(OH) → NiO + OH⁻, at 1.78 eV. Another is lower in B2GP-PLYP-D3(BJ)."]}, "structures": [{"species": "NiO(OH)", "spin": "quartet", "⟨S²⟩_in_ωB97M-V": 3.77, "spins_relaxed": ["doublet", "quartet"], "electronic_energies_of_other_low_spins_over_this_one_eV": {"doublet": {"ωB97M-V": 0.2, "PBE0-D3(BJ)": 0.27, "r²SCAN-D4": 0.39, "B2GP-PLYP-D3(BJ)": 0.15, "note": "This is a mixture of spins (⟨S²⟩ is 1.68 in ωB97M-V), so the pure doublet's gap may differ much."}}, "starts_relaxed": {"by the learned potential": 50, "by DFT": 10}, "in_ωB97X-D3(BJ)": {"parts": [{"part": "Ni", "count": 1, "Hirshfeld_charge_e": 0.52, "Hirshfeld_spin": 1.76}, {"part": "O", "count": 1, "distances_Å": {"Ni–O": 1.663}, "Hirshfeld_charge_e": -0.27, "Hirshfeld_spin": 1.07}, {"part": "OH", "count": 1, "distances_Å": {"Ni–O": 1.747}, "Hirshfeld_charge_e": -0.25, "Hirshfeld_spin": 0.16}], "angles_degrees": {"O–Ni–O": [175]}, "zero_point_energy_eV": 0.383, "harmonic_wavenumbers_cm⁻¹": "140 191 532 656 731 3923", "atoms_Å": "Ni 0.000 0.000 0.000; O -0.192 1.635 -0.237; O 0.191 -1.688 0.407; H 0.285 -2.388 -0.241"}}, {"species": "NiO(OH)⁺", "spin": "quintet", "⟨S²⟩_in_ωB97M-V": 6.02, "spins_relaxed": ["singlet", "triplet", "quintet", "septet"], "electronic_energies_of_other_low_spins_over_this_one_eV": {"singlet": {"ωB97M-V": 0.03, "PBE0-D3(BJ)": 0.07, "r²SCAN-D4": 0.23, "B2GP-PLYP-D3(BJ)": 0.58, "note": "This is a mixture of spins (⟨S²⟩ is 1.85 in ωB97M-V), so the pure singlet's gap may differ much."}, "triplet": {"ωB97M-V": 0.03, "PBE0-D3(BJ)": 0.04, "r²SCAN-D4": 0.11, "B2GP-PLYP-D3(BJ)": 0.65, "note": "This is a mixture of spins (⟨S²⟩ is 2.94 in ωB97M-V), so the pure triplet's gap may differ much."}}, "starts_relaxed": {"by the learned potential": 72, "by DFT": 16}, "in_ωB97X-D3(BJ)": {"parts": [{"part": "Ni", "count": 1, "Hirshfeld_charge_e": 0.77, "Hirshfeld_spin": 1.76}, {"part": "O", "count": 1, "distances_Å": {"Ni–O": 1.728}, "Hirshfeld_charge_e": 0.08, "Hirshfeld_spin": 1.56}, {"part": "OH", "count": 1, "distances_Å": {"Ni–O": 1.745}, "Hirshfeld_charge_e": 0.15, "Hirshfeld_spin": 0.68}], "angles_degrees": {"O–Ni–O": [152]}, "zero_point_energy_eV": 0.341, "harmonic_wavenumbers_cm⁻¹": "115 192 356 535 577 3733", "atoms_Å": "Ni 0.000 0.000 0.000; O -0.193 1.712 0.136; O 0.281 -1.578 0.689; H 0.356 -2.497 0.372"}}, {"species": "NiO(OH)⁻", "spin": "triplet", "⟨S²⟩_in_ωB97M-V": 2.02, "spins_relaxed": ["singlet", "triplet", "quintet"], "electronic_energies_of_other_low_spins_over_this_one_eV": {"singlet": {"ωB97M-V": 0.53, "PBE0-D3(BJ)": 0.49, "r²SCAN-D4": 0.44, "B2GP-PLYP-D3(BJ)": 0.53, "note": "This is a mixture of spins (⟨S²⟩ is 1.01 in ωB97M-V), so the pure singlet's gap may differ much. It's probably about twice as large."}}, "starts_relaxed": {"by the learned potential": 40, "by DFT": 10}, "in_ωB97X-D3(BJ)": {"parts": [{"part": "Ni", "count": 1, "Hirshfeld_charge_e": -0.01, "Hirshfeld_spin": 1.33}, {"part": "O", "count": 1, "distances_Å": {"Ni–O": 1.644}, "Hirshfeld_charge_e": -0.58, "Hirshfeld_spin": 0.6}, {"part": "OH", "count": 1, "distances_Å": {"Ni–O": 1.827}, "Hirshfeld_charge_e": -0.4, "Hirshfeld_spin": 0.08}], "angles_degrees": {"O–Ni–O": [180]}, "zero_point_energy_eV": 0.389, "harmonic_wavenumbers_cm⁻¹": "166 174 564 574 898 3906", "atoms_Å": "Ni 0.000 0.000 0.000; O 1.104 1.183 -0.294; O -1.228 -1.313 0.325; H -2.108 -1.105 0.005"}}], "notes_on_the_results": {"doubts": ["The singlet of NiO(OH)⁺ lies too close to its quintet to be sure of its spin.", "The triplet of NiO(OH)⁺ lies too close to its quintet to be sure of its spin.", "The methods disagree on the spin of NiO(OH)⁺: in CCSD(T) the triplet, at the neutral's structure, is 0.17 eV below the relaxed quintet that is given, in electronic energy.", "In the reference determinant of CCSD(T), Ni(OH) is a mixture of spins (⟨S²⟩ is 1.36, against 0.75 for a pure doublet), which makes CCSD(T) and B2GP-PLYP-D3(BJ) less sure.", "In B2GP-PLYP-D3(BJ), Ni(OH) slid away from the electronic state that it started in.", "The methods disagree on the spin of Ni(OH)⁻: the singlet is lower in B2GP-PLYP-D3(BJ), by up to 0.42 eV. The relaxed Ni(OH)⁻ is taken as the triplet in every method.", "In the reference determinant of B2GP-PLYP-D3(BJ), NiO is a mixture of spins (⟨S²⟩ is 2.47, against 2.00 for a pure triplet), which makes B2GP-PLYP-D3(BJ) less sure.", "The doublet of NiO⁻ lies too close to its quartet to be sure of its spin.", "In ωB97M-V, NiO(OH)⁺ at the neutral's structure is a mixture of spins (⟨S²⟩ is 2.86, against 2.00 for a pure triplet), and no energy is corrected for that.", "In CCSD(T) the adiabatic ionisation energy is above the vertical one, by up to 0.17 eV in electronic energy, which a method's own lowest structures and states couldn't give. These are single points on ωB97X-D3(BJ)'s, so at least one of the two values is poor there."]}, "run_times": ["search over shapes, conformers and spins, with the learned potential OrbMol-v2, 3 runs (2 to 4 atoms): 11 to 22 s each on 4 vCPUs (AMD EPYC).", "ωB97X-D3(BJ) relaxations of a neutral species, with its vibrations, and its single points in four functionals and with spin–orbit coupling, and its ions at that structure, its Hartree–Fock orbitals and its dipole in small fields, in PySCF, 5 runs (1 to 4 atoms): 21 to 816 s each on 4 vCPUs (AMD EPYC).", "CCSD(T) in a quadruple-zeta basis, in PySCF, 12 runs (2 to 4 atoms): 81 to 548 s each on 8 vCPUs (AMD EPYC, Intel Xeon).", "search over the ions' shapes, conformers and spins, with the learned potential OrbMol-v2, 2 runs (3 to 4 atoms): 18 to 36 s each on 4 vCPUs (AMD EPYC).", "ωB97X-D3(BJ) relaxations of a cation, with its vibrations, and its single points in four functionals and with spin–orbit coupling, in PySCF, 5 runs (1 to 4 atoms): 7 to 691 s each on 4 vCPUs (AMD EPYC, Intel Xeon).", "ωB97X-D3(BJ) relaxations of an anion, with its vibrations, and its single points in four functionals and with spin–orbit coupling, in PySCF, 5 runs (1 to 4 atoms): 10 to 510 s each on 4 vCPUs (AMD EPYC, Intel Xeon).", "CCSD(T) in a quadruple-zeta basis, in PySCF, 6 runs (1 to 2 atoms): 5 to 10 s each on 4 vCPUs (AMD EPYC)."]}